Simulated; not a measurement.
{"formula": "Ga4As3P", "space_group": "P-43m", "property": "core-level binding energy in X-ray photoemission", "of": {"line": "Ga 2p3/2"}, "method": {"name": "HSE06 without the valence electrons' spin–orbit coupling, with a core electron taken out of one atom in a supercell of 32 atoms, and the valence electrons relaxed (ΔSCF)", "program": "dft", "known_error": "In our tests without moments, this calculation in HSE06 put 15 measured lines of elements past Ti too low by 0.4 to 2.8 eV, so only differences between one element's crystals should be set against measurements."}, "notes": ["The hole leaves the supercell charged. The DFT code adds 0.21 eV for its periodic images, with the electrons' permittivity of 10.9 that it gives in r²SCAN.", "Counted from the valence band's top, an energy tells as much of that top as of the atom's charge, and a spectrum that is counted from the Fermi level would lie higher.", "The energies are the calculation's own, with no measured line to set their scale. In the supercell, the DFT code's search for a lower state of the electrons was off. Satellites, vibrations and surfaces are left out.", "The remaining notes are on the crystal's structure and ground state.", "The gap in r²SCAN is typically 20 to 30% too narrow, by our tests."], "values": {"binding_energy_from_the_valence_band_top_eV": 1113.69, "counted_from": "the valence band's top"}, "structure": {"cell": {"a": 5.611}, "sites": [["Ga", "4e", 0.2457, 0.2457, 0.2457], ["As", "3c", 0, 0.5, 0.5], ["P", "1a", 0, 0, 0]], "relaxed_in": "r²SCAN", "starting_structure": "an ordered model of a disordered alloy, made by putting other elements into a structure from the Materials Project or the Crystallography Open Database and relaxing it with the learned potential PET-OMat"}, "ground_state": {"method": "r²SCAN", "program": "dft", "energy_above_hull_meV_per_atom": 5, "magnetic_order": "none"}, "notes_on_the_results": {"notes": ["The same calculation in plain r²SCAN gives 1119.32 eV. Part of that difference is the core's own, and alike in all of the element's crystals."]}, "run_times": {"this_property": ["HSE06 single point (8 atoms, 108 k-points): 17 s on 16 vCPUs (AMD EPYC).", "r²SCAN DFPT permittivity and Born charges with their ground state (8 atoms, 5×5×5 k-mesh, 8×8×8 k-mesh for the density and further k-points of its own for the field's response): 55 s on 4 vCPUs (AMD EPYC).", "pydefect, image-charge correction: 1 s on 4 vCPUs (Intel Xeon).", "HSE06 ΔSCF core-level binding energy from a ground state and a spin-polarised core-hole run (32 atoms, 3×3×3 k-mesh): 19 min on 16 vCPUs (AMD EPYC).", "r²SCAN single point (8 atoms, 108 k-points): 5 s on 4 vCPUs (AMD EPYC).", "r²SCAN ΔSCF core-level binding energy from a ground state and a spin-polarised core-hole run (32 atoms, 3×3×3 k-mesh): 46 s on 16 vCPUs (AMD EPYC).", "Together these used 5.4 vCPU-hours."]}}